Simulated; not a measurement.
{"formula": "PrAsO4", "space_group": "I4_1/a", "property": "band gap", "method": {"name": "HSE06, without phonons or spin–orbit coupling", "program": "our DFT code"}, "notes": ["Real 4f levels can lie within the gap, and absorb light below it.", "The remaining notes are on the crystal's structure and ground state.", "Pr is calculated as trivalent, with its 4f electrons held in the core, so their moment and levels are left out. Its PAW file is pslibrary's, regenerated with an added f projector that was set by agreement with VASP.", "Pr's filled 4f level can really lie above the anions' bands, and narrow the gap greatly. Pr₂O₃'s measured optical gap is 3.9 eV (quoted by Boust et al., arXiv:2110.00400), while in our test HSE06 gave 5.3 with Pr's 4f shell frozen."], "structure": {"origin_choice": 2, "cell": {"a": 5.15, "c": 11.743}, "sites": [["Pr", "4a", 0, 0.25, 0.125], ["As", "4b", 0, 0.25, 0.625], ["O", "16f", 0.1324, 0.0049, 0.702]], "relaxed_in": "r²SCAN", "starting_structure": "a calculated one from the Materials Project"}, "values": {"band_gap_eV": 6.22, "gap_type": "direct", "valence_top_at": "Γ", "conduction_bottom_at": "Γ", "least_direct_gap_eV": 6.22}, "ground_state": {"method": "r²SCAN", "program": "our DFT code", "energy_above_hull_meV_per_atom": 0, "band_gap_eV": 5.03, "magnetic_order_without_4f_moments": "none"}, "notes_on_the_results": {"on_the_method": {"known_error": "In our tests on 19 crystals other than halides to which it gave over 6 eV, HSE06 missed the measured gap, mostly an edge of absorption, by 0.65 eV on average, and was usually too narrow."}}, "run_times": {"this_property": ["Our DFT code, HSE06 single point with band energies (12 atoms, 32 k-points, bands at 4 k-points): 42 s on 16 vCPUs (AMD EPYC)."]}}